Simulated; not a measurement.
{"formula": "La5Rh2Ga5", "space_group": "C2/m", "property": "orbital make-up of the electronic states", "method": {"name": "r²SCAN, with Löwdin's projections of the states", "program": "our DFT code", "known_error": "In our tests on 61 crystals, our DFT code and VASP agreed within 0.05 eV on a centre and 1 point on a share nine times in ten, but another choice of orbitals often changes a share by 10 to 60% of itself, and typically moves a centre by 0.1 eV, or by 0.3 for an early metal's d and 0.7 for a metal's p."}, "notes": ["Our DFT code projects the states on free atoms' orbitals, made orthogonal by Löwdin's method, and our own script averages over energy, so counts and shares are approximate.", "A shell's centre is the mean energy of the middle 80% of its filled states, over all its element's atoms, and its marks are the means around their 10% and 90% points. Its count includes its share of the bonds, so a formally empty shell has one too.", "Energies are from the Fermi level, and states are counted down to −12 eV, or −17 for La 5d, Ga 4s and Ga 4p. A shell may have gaps between its marks, so its centre is a mean and needn't be a level. Weight in a distant band can pull a mark far out, and the centre too.", "Densities of states are of both spins, and are converged to about 5%, except beside narrow peaks and in dips. Those at the Fermi level are averaged over about 0.1 eV, so beside a steep edge they take in its tail.", "The rest of the states lies in shells that aren't named, such as most elements' outer s, or in no orbital, as between the atoms. Most metals' empty p shells aren't projected on, so their neighbours' counts and shares take in part of that weight.", "The d shell of La is wide enough to take in part of the neighbours' states, so its weight in the filled states and at the Fermi level can be too high.", "The f shell of La is empty in the free atom, so its count is mixed in from other states, and its weight in the filled states and at the Fermi level depends much on the projection."], "values": {"filled_shells": {"La 5d": {"electrons_per_atom": 2.1, "centre_eV": -2.01, "lower_mark_eV": -5.9, "upper_mark_eV": -0.3}, "La 4f": {"electrons_per_atom": 0.2, "centre_eV": -1.51, "lower_mark_eV": -3.8, "upper_mark_eV": -0.2}, "Rh 4d": {"electrons_per_atom": 8.3, "centre_eV": -2.57, "lower_mark_eV": -3.4, "upper_mark_eV": -1.4}, "Ga 4s": {"electrons_per_atom": 1.2, "centre_eV": -6.11, "lower_mark_eV": -7.4, "upper_mark_eV": -3.1}, "Ga 4p": {"electrons_per_atom": 2.0, "centre_eV": -1.78, "lower_mark_eV": -4.7, "upper_mark_eV": -0.3}}, "states_at_the_fermi_level_per_eV_per_atom": 0.8, "mean_states_per_eV_per_atom_in_ranges_from_the_fermi_level": {"−1.5 to 0 eV": 0.73, "−0.3 to 0 eV": 0.66, "0 to 0.3 eV": 0.85, "0 to 1.5 eV": 0.77}, "shares_at_the_fermi_level_percent": {"La 5d": 40, "Ga 4p": 34, "Rh 4d": 12, "La 4f": 6, "Ga 4s": 2, "the rest": 6}, "states_at_the_fermi_level_per_eV_per_atom_of_its_element": {"La 5d": 0.76, "La 4f": 0.11, "Rh 4d": 0.56, "Ga 4s": 0.036, "Ga 4p": 0.66}}, "structure": {"cell": {"a": 15.32, "b": 4.647, "c": 11.196, "beta": 131.65}, "sites": [["La", "2a", 0, 0, 0], ["La", "4i", 0.1274, 0, 0.4387], ["La", "4i", 0.1853, 0, 0.8332], ["Rh", "4i", 0.3307, 0, 0.726], ["Ga", "2d", 0, 0.5, 0.5], ["Ga", "4i", 0.2614, 0, 0.2929], ["Ga", "4i", 0.4636, 0, 0.1758]], "relaxed_in": "r²SCAN", "starting_structure": "a calculated one from the Alexandria database"}, "ground_state": {"method": "r²SCAN", "program": "our DFT code", "energy_above_hull_meV_per_atom": 104, "magnetic_order": "none"}, "notes_on_the_results": {"notes": ["Within 1.5 eV of the Fermi level the density of states, per eV and atom and averaged over about 0.1 eV, is highest (0.92) at +1.40 eV. Within 1.5 eV of the Fermi level it is lowest (0.47) at +0.65 eV."]}, "run_times": {"this_property": ["Our DFT code, r²SCAN single point with density of states (12 atoms, 8×8×8 k-mesh, 15×15×15 k-mesh for the density of states): 5.3 min on 16 vCPUs (Intel Xeon)."]}}